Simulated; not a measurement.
{"formula": "Ge", "space_group": "Fd-3m", "property": "a dopant's or impurity's charge states, levels and formation energy", "of": {"defect": "Br on Ge's site"}, "series": ["Guests on Ge's site in Ge (Fd-3m)", "Br on Ge's site in different crystals"], "results": {"r²SCAN": {"method": {"name": "r²SCAN supercell at one k-point, searched from several starting structures in PBEsol, corrected for its size, and set against HSE06's band edges, with the energies of the states that are stable or nearly so from a larger supercell of 128 atoms at four k-points", "program": "VASP 6.6.1 for the supercells and the alignment of the band edges, and our DFT code for the host's permittivities, gap in HSE06 and competing phases, with our own scripts for the search, the relaxations and the size correction", "known_error": "As it's run here, against 16 measured levels of s and p elements on a site (12 in Si or Ge), this method was 0.09 eV off on average, or 7% of the gap (34% at worst), where guessing mid-gap is 31% off. That passed our mark. It gave no value for 2 more. For impurities of all sorts it missed our pass mark in Ge, since it lacked over a fifth of the levels and it often mistook the change from one guest to another: 29 levels were 24% of the gap off on average, and mostly too high. The tests of the method as it's run here weren't blind: the calculation, and our rules for which values count, were refined after results on those cases had been seen, though nothing was fitted to them. Formation energies were checked only for 8 interstitial 3d metals in Si, and were 0.43 eV (16%) from measured ones on average, and mostly too low.", "formation_energies": "They are VASP's, all shifted by under 0.01 eV, which is our DFT code's difference from it on single points at a charge of +1, each with its own elements. That is because VASP's PAW files here are lighter."}, "values": {"host_band_gap_in_HSE06_eV": 0.76, "stable_charges": [2, 1, 0, -1], "further_charges_may_be_stable": true, "transition_levels": [{"charges": "+2/+1", "above_valence_band_eV": 0.03, "below_conduction_band_eV": 0.73}, {"charges": "+1/0", "above_valence_band_eV": 0.41, "below_conduction_band_eV": 0.35}, {"charges": "0/-1", "above_valence_band_eV": 0.69, "below_conduction_band_eV": 0.07}], "formation_energy_with_fermi_level_at_valence_band_top_eV": {"+3": 3.96, "+2": 3.45, "+1": 3.49, "0": 3.9, "-1": 4.58}, "formation_energy_with_fermi_level_in_mid_gap_eV": 3.87, "growth_for_these_energies": {"favours_the_defect": "most", "chemical_potentials_from_elements_at_0_K_eV": {"Br": -1.08, "Ge": 0.0}, "in_equilibrium_with": ["Br₂ gas at 1000 K and 1 bar"]}, "unpaired_electrons": {"+2": 1, "+1": 0, "0": 1, "-1": 0}}, "bader_charges": {"method": "Bader's partition of r²SCAN's density in our DFT code, on VASP's structures and spins, in units of e. They are usually much smaller than formal charges.", "by_the_cell's_charge": {"+2": {"guest": -0.44, "atom_that_it_replaces": 0.0, "nearest_neighbours": [{"element": "Ge", "count": 4, "mean_charge": 0.14, "in_the_perfect_crystal": 0.0}]}, "+1": {"guest": -0.42, "atom_that_it_replaces": 0.0, "nearest_neighbours": [{"element": "Ge", "count": 4, "mean_charge": 0.1, "in_the_perfect_crystal": 0.0}]}, "0": {"guest": -0.46, "atom_that_it_replaces": 0.0, "nearest_neighbours": [{"element": "Ge", "count": 4, "mean_charge": 0.09, "in_the_perfect_crystal": 0.0}]}, "−1": {"guest": -0.55, "atom_that_it_replaces": 0.0, "nearest_neighbours": [{"element": "Ge", "count": 2, "mean_charge": 0.13, "in_the_perfect_crystal": 0.0}]}, "−2": {"guest": -0.55, "atom_that_it_replaces": 0.0, "nearest_neighbours": [{"element": "Ge", "count": 2, "mean_charge": 0.04, "in_the_perfect_crystal": 0.0}]}}}, "second_code": {"method": "Our DFT code repeated the stable states in r²SCAN as single points on VASP's structures and spins, with its own PAW files and its own energies of the elements. It then searched each for a lower electronic state, with the spin free and the atoms held. The structures, the band edges, any change in a larger supercell and any hydrogen-like estimate are taken from the first calculation, so those aren't checked.", "levels_above_valence_band": {"(+2/+1)": {"VASP_eV": 0.03, "dft_eV": 0.04, "difference_as_percent_of_the_gap": 0.7}, "(+1/0)": {"VASP_eV": 0.41, "dft_eV": 0.4, "difference_as_percent_of_the_gap": -1.3}, "(0/−1)": {"VASP_eV": 0.69, "dft_eV": 0.68, "difference_as_percent_of_the_gap": -0.3}}, "formation_energy_from_the_elements_in_mid_gap": {"VASP_eV": 2.79, "dft_eV": 2.79, "difference_as_percent": 0.0}, "search_by_charge": {"+2": "It found no state more than 0.05 eV lower.", "+1": "It found no state more than 0.05 eV lower.", "0": "It found no state more than 0.05 eV lower.", "−1": "It found no state more than 0.05 eV lower.", "−2": "It found no state more than 0.05 eV lower."}}, "g0w0": {"method": "Our DFT code ran G₀W₀ from r²SCAN, without spin–orbit coupling, on the host's own cell, with a k-mesh of 4×4×4, and on the defect's closed shells, with the supercell's 54 sites and one k-point. A closed shell's quasiparticle gives the level with the atoms held, and our own code corrects that for the cell's size, taking its charge as a point. VASP's energy of the relaxation that follows is added where an electron leaves, and subtracted where one arrives. A level that takes several electrons at once is the mean of its steps. These levels weren't converged in the cell's size or checked against measurements, and a d or f level can depend strongly on the functional from which G₀W₀ starts.", "host's_gap_eV": 0.74, "levels": {"(+2/+1)": {"r²SCAN's_level_as_percent_of_HSE06's_gap": 4, "G₀W₀'s_level_above_its_valence_band_eV": 0.14, "as_percent_of_its_gap": 18, "steps": [{"from_charge": 1, "to_charge": 2, "G₀W₀'s_level_with_the_atoms_held_eV": -0.07, "r²SCAN's_relaxation_energy_eV": 0.15, "change_in_a_larger_supercell_eV": 0.06}]}, "(+1/0)": {"r²SCAN's_level_as_percent_of_HSE06's_gap": 54, "G₀W₀'s_level_above_its_valence_band_eV": 0.5, "as_percent_of_its_gap": 67, "steps": [{"from_charge": 1, "to_charge": 0, "G₀W₀'s_level_with_the_atoms_held_eV": 0.92, "r²SCAN's_relaxation_energy_eV": 0.44, "change_in_a_larger_supercell_eV": 0.02}]}}}}, "HSE06": {"method": {"name": "HSE06 supercell at one k-point, with the atoms relaxed from where r²SCAN left them after a search in PBEsol, and corrected for its size, with r²SCAN's changes of energy in a larger supercell of 128 atoms at four k-points", "program": "Our DFT code, after the semilocal runs in VASP 6.6.1, with our own scripts for the search, the relaxations and the size correction", "known_error": "As it's run here, against 18 measured levels of s and p elements on a site (13 in Si or Ge), this method was 0.08 eV off on average, or 9% of the gap (36% at worst), and mostly too high, where guessing mid-gap is 32% off. That passed our mark. For impurities of all sorts it missed our pass mark in Ge, since it lacked over a fifth of the levels and it often mistook the change from one guest to another: 30 levels were 24% of the gap off on average, and mostly too high. The tests of the method as it's run here weren't blind: the calculation, and our rules for which values count, were refined after results on those cases had been seen, though nothing was fitted to them."}, "values": {"host_band_gap_eV": 0.76, "stable_charges": [2, 1, 0, -1], "transition_levels": [{"charges": "+2/+1", "above_valence_band_eV": 0.09, "below_conduction_band_eV": 0.67}, {"charges": "+1/0", "above_valence_band_eV": 0.45, "below_conduction_band_eV": 0.31}, {"charges": "0/-1", "above_valence_band_eV": 0.66, "below_conduction_band_eV": 0.1}]}}, "DD-RSH-CAM": {"method": {"name": "DD-RSH-CAM supercell at one k-point, with the atoms relaxed from where r²SCAN left them after a search in PBEsol, and corrected for its size, with r²SCAN's changes of energy in a larger supercell of 128 atoms at four k-points", "program": "Our DFT code, after the semilocal runs in VASP 6.6.1, with our own scripts for the search, the relaxations and the size correction", "known_error": "As it's run here, against 16 measured levels of s and p elements on a site (13 in Si or Ge), this method was 0.10 eV off on average, or 10% of the gap (42% at worst), and mostly too high, where guessing mid-gap is 31% off. That passed our mark. It gave no value for 2 more. For impurities of all sorts it missed our pass mark in Ge, since it lacked over a fifth of the levels and it often mistook the change from one guest to another: 30 levels were 23% of the gap off on average, and mostly too high. The tests of the method as it's run here weren't blind: the calculation, and our rules for which values count, were refined after results on those cases had been seen, though nothing was fitted to them."}, "values": {"host_band_gap_eV": 0.71, "stable_charges": [1, 0, -1], "further_charges_may_be_stable": true, "transition_levels": [{"charges": "+1/0", "above_valence_band_eV": 0.38, "below_conduction_band_eV": 0.34}, {"charges": "0/-1", "above_valence_band_eV": 0.51, "below_conduction_band_eV": 0.2}]}}}, "formation_energy_from_the_elements_in_mid_gap": {"about": "The guest comes from its element at 0 K, and any atom that it replaces returns to its own, so no compound limits their chemical potentials. The Fermi level is in the middle of HSE06's gap, and each method has its own lowest charge there. The elements have r²SCAN's structures and magnetic orders in each method, but for weak moments and moves worth under 0.05 eV, and any change that r²SCAN found in a larger supercell is added in each. Unless it's noted otherwise, the r²SCAN and rev-vdW-DF2 values are VASP's, shifted by our DFT code's difference from it on single points in r²SCAN. The HSE06 value comes from the same code and supercells as its levels, with no dispersion forces. The rev-vdW-DF2 value comes from single points in VASP on r²SCAN's structures and spins, at each charge within 0.5 eV of the lowest in r²SCAN. HSE06's and rev-vdW-DF2's formation energies haven't been checked against measurements. The charge in mid-gap is +1 in r²SCAN, +1 in HSE06, −1 in rev-vdW-DF2.", "r²SCAN": {"program": "VASP, shifted towards our DFT code", "charge": 1, "energy_eV": 2.79}, "HSE06": {"program": "our DFT code", "charge": 1, "energy_eV": 2.88, "by_charge_with_fermi_level_at_valence_band_top_eV": {"+2": 2.41, "+1": 2.5, "0": 2.95, "−1": 3.61}}, "rev-vdW-DF2": {"program": "VASP, shifted towards our DFT code", "charge": -1, "energy_eV": 2.31}, "agreement": {"on_the_sign": "they agree", "spread_eV": 0.57, "spread_as_percent_of_the_mean_size": 21}}, "explaining_quantities": {"about": "These are for the first supercell, and the charges that came out stable, except those whose energy is only an estimate. Each functional relaxes from the last one's structure, and stops once it's predicted to gain under 8 meV more (16 in r²SCAN, after its first step), so distances may be a few hundredths of an Å off its own minimum, or still the last one's. One k-point can split bonds that should be equal, by as much as 6% for a soft centre in a narrow gap, and so a splitting of that size doesn't show a real distortion. A guest's move off its site may be false too. Orbitals are Kohn–Sham ones at the supercell's one k-point, which misses the band edges, and count from that functional's own valence-band top with no correction for the cell's charge, so they aren't transition levels. The nearest atoms needn't all be bonded.", "host_band_edges_on_r²SCAN's_structure_with_the_mean_potentials_aligned": {"r²SCAN": {"valence_band_top_eV": 0.0, "conduction_band_bottom_eV": 0.39}, "HSE06": {"valence_band_top_eV": -0.14, "conduction_band_bottom_eV": 0.62}}, "host_static_permittivity_in_r²SCAN_principal_values": [17.6, 17.6, 17.6], "r²SCAN": {"moments_and_shares": "within VASP's atomic spheres", "nearest_atoms_of_the_replaced_atom_Å": {"Ge": [2.45, 2.45, 2.46, 2.46]}, "by_charge": {"+2": {"nearest_atoms_Å": {"Ge": [2.67, 2.7, 2.88, 2.89]}, "guest_off_its_site_Å": 0.17, "largest_move_of_a_host_atom_Å": 0.33, "the_cell's_moment_μB": 1, "moment_on_the_guest_μB": 0.07, "highest_filled_orbital": {"eV": -0.29, "percent_on_the_guest": 13}, "lowest_empty_orbital": {"eV": 0.14, "percent_on_the_guest": 13}}, "+1": {"no_atom_moved_in_this_functional": true, "nearest_atoms_Å": {"Ge": [2.69, 2.72, 2.72, 2.75]}, "guest_off_its_site_Å": 0.07, "largest_move_of_a_host_atom_Å": 0.34, "the_cell's_moment_μB": 0, "highest_filled_orbital": {"eV": -0.01}, "lowest_empty_orbital": {"eV": 0.77, "percent_on_the_guest": 13}}, "0": {"nearest_atoms_Å": {"Ge": [2.62, 2.64, 2.67, 3.13]}, "guest_off_its_site_Å": 0.96, "largest_move_of_a_host_atom_Å": 0.4, "the_cell's_moment_μB": 1, "moment_on_the_guest_μB": 0.06, "highest_filled_orbital": {"eV": 0.17, "percent_on_the_guest": 12}, "lowest_empty_orbital": {"eV": 0.5, "percent_on_the_guest": 11}}, "-1": {"nearest_atoms_Å": {"Ge": [2.49, 2.49, 3.11, 3.14]}, "guest_off_its_site_Å": 1.43, "largest_move_of_a_host_atom_Å": 0.58, "the_cell's_moment_μB": 0, "highest_filled_orbital": {"eV": -0.3, "percent_on_the_guest": 1}, "lowest_empty_orbital": {"eV": 0.45, "percent_on_the_guest": 6}}, "-2": {"is_settled": false, "nearest_atoms_Å": {"Ge": [2.51, 2.51, 3.08, 3.09]}, "guest_off_its_site_Å": 1.46, "largest_move_of_a_host_atom_Å": 0.6, "the_cell's_moment_μB": 1, "moment_on_the_guest_μB": 0.01, "highest_filled_orbital": {"eV": 0.29, "percent_on_the_guest": 6}, "lowest_empty_orbital": {"eV": 0.74, "percent_on_the_guest": 6}}}}, "HSE06": {"moments_and_shares": "Hirshfeld's and Voronoi's, in our DFT code", "nearest_atoms_of_the_replaced_atom_Å": {"Ge": [2.45, 2.45, 2.46, 2.46]}, "by_charge": {"+2": {"nearest_atoms_Å": {"Ge": [2.66, 2.69, 2.87, 2.88]}, "guest_off_its_site_Å": 0.16, "largest_move_of_a_host_atom_Å": 0.33, "the_cell's_moment_μB": 1, "moment_on_the_guest_μB": 0.12, "highest_filled_orbital": {"eV": -0.18, "percent_on_the_guest": 11}, "lowest_empty_orbital": {"eV": 0.5, "percent_on_the_guest": 11}}, "+1": {"no_atom_moved_in_this_functional": true, "nearest_atoms_Å": {"Ge": [2.69, 2.72, 2.72, 2.75]}, "guest_off_its_site_Å": 0.07, "largest_move_of_a_host_atom_Å": 0.34, "the_cell's_moment_μB": 0, "highest_filled_orbital": {"eV": 0.06, "percent_on_the_guest": 12}, "lowest_empty_orbital": {"eV": 1.13, "percent_on_the_guest": 11}}, "0": {"nearest_atoms_Å": {"Ge": [2.61, 2.62, 2.65, 3.08]}, "guest_off_its_site_Å": 0.94, "largest_move_of_a_host_atom_Å": 0.37, "the_cell's_moment_μB": 1, "moment_on_the_guest_μB": 0.1, "highest_filled_orbital": {"eV": 0.17, "percent_on_the_guest": 10}, "lowest_empty_orbital": {"eV": 0.76, "percent_on_the_guest": 9}}, "-1": {"nearest_atoms_Å": {"Ge": [2.48, 2.48, 3.09, 3.11]}, "guest_off_its_site_Å": 1.42, "largest_move_of_a_host_atom_Å": 0.58, "the_cell's_moment_μB": 0, "highest_filled_orbital": {"eV": -0.38, "percent_on_the_guest": 1}, "lowest_empty_orbital": {"eV": 0.7, "percent_on_the_guest": 6}}}}, "DD-RSH-CAM": {"moments_and_shares": "Hirshfeld's and Voronoi's, in our DFT code", "nearest_atoms_of_the_replaced_atom_Å": {"Ge": [2.45, 2.45, 2.46, 2.46]}, "by_charge": {"+1": {"no_atom_moved_in_this_functional": true, "nearest_atoms_Å": {"Ge": [2.69, 2.72, 2.72, 2.75]}, "guest_off_its_site_Å": 0.07, "largest_move_of_a_host_atom_Å": 0.34, "the_cell's_moment_μB": 0, "highest_filled_orbital": {"eV": 0.0, "percent_on_the_guest": 12}, "lowest_empty_orbital": {"eV": 1.01, "percent_on_the_guest": 11}}, "0": {"nearest_atoms_Å": {"Ge": [2.61, 2.62, 2.65, 3.05]}, "guest_off_its_site_Å": 0.94, "largest_move_of_a_host_atom_Å": 0.37, "the_cell's_moment_μB": 1, "moment_on_the_guest_μB": 0.1, "highest_filled_orbital": {"eV": 0.13, "percent_on_the_guest": 10}, "lowest_empty_orbital": {"eV": 0.63, "percent_on_the_guest": 9}}, "-1": {"nearest_atoms_Å": {"Ge": [2.48, 2.48, 3.09, 3.11]}, "guest_off_its_site_Å": 1.43, "largest_move_of_a_host_atom_Å": 0.59, "the_cell's_moment_μB": 0, "highest_filled_orbital": {"eV": -0.34, "percent_on_the_guest": 1}, "lowest_empty_orbital": {"eV": 0.62, "percent_on_the_guest": 6}}, "-2": {"is_settled": false, "nearest_atoms_Å": {"Ge": [2.5, 2.5, 3.06, 3.07]}, "guest_off_its_site_Å": 1.47, "largest_move_of_a_host_atom_Å": 0.62, "the_cell's_moment_μB": 1, "moment_on_the_guest_μB": 0.07, "highest_filled_orbital": {"eV": 0.29, "percent_on_the_guest": 6}, "lowest_empty_orbital": {"eV": 0.87, "percent_on_the_guest": 6}}}}}, "structure": {"host": {"relaxed_in": "r²SCAN", "relaxed_by": "our DFT code", "origin_choice": 2, "cell": {"a": 5.676}, "sites": [["Ge", "8a", 0.125, 0.125, 0.125]], "starting_structure": "a measured one from the Crystallography Open Database"}, "defect_in_r²SCAN": {"supercell_vectors_Å": [[8.515, -8.515, 0.0], [8.515, 0.0, 8.515], [0.0, -8.515, 8.515]], "the_16_nearest_atoms_from_the_guest_by_charge_Å": {"+2": [["Ge", 1.6, 1.58, -1.44], ["Ge", -1.6, -1.62, -1.45], ["Ge", -1.61, 1.6, 1.77], ["Ge", 1.61, -1.62, 1.76], ["Ge", -0.04, 2.86, -2.71], ["Ge", -2.87, 0.02, -2.71], ["Ge", 2.88, -0.06, -2.71], ["Ge", 0.04, -2.89, -2.71], ["Ge", -2.87, 2.85, 0.14], ["Ge", 2.87, 2.85, 0.23], ["Ge", 2.87, -2.88, 0.14], ["Ge", -2.86, -2.88, 0.23], ["Ge", 0.03, 2.85, 3.04], ["Ge", 2.86, 0.02, 3.03], ["Ge", -2.86, -0.06, 3.03], ["Ge", -0.04, -2.88, 3.03]], "+1": [["Ge", 1.56, 1.49, -1.61], ["Ge", -1.58, 1.58, 1.54], ["Ge", -1.5, -1.59, -1.63], ["Ge", 1.62, -1.64, 1.5], ["Ge", 0.04, 2.82, 2.83], ["Ge", -2.84, -0.06, 2.83], ["Ge", 2.88, 2.8, 0.0], ["Ge", -2.85, 2.83, -0.06], ["Ge", -2.82, -2.89, -0.01], ["Ge", 2.89, -0.05, 2.82], ["Ge", -0.02, 2.81, -2.91], ["Ge", 0.02, -2.91, 2.82], ["Ge", -2.82, -0.01, -2.91], ["Ge", 2.88, -0.1, -2.9], ["Ge", 0.08, -2.91, -2.9], ["Ge", 2.9, -2.93, -0.05]], "0": [["Ge", 2.14, -1.14, 1.0], ["Ge", -1.14, 2.16, 1.0], ["Ge", -1.07, -1.06, -2.21], ["Ge", 1.73, 1.74, -1.93], ["Ge", 0.49, -2.41, 2.26], ["Ge", -2.42, 0.51, 2.26], ["Ge", -2.42, -2.4, -0.66], ["Ge", -0.91, -0.89, 3.6], ["Ge", -0.92, -3.75, 0.75], ["Ge", -3.76, -0.91, 0.75], ["Ge", 3.39, 0.54, 2.23], ["Ge", 0.53, 3.41, 2.23], ["Ge", 3.4, -2.33, -0.67], ["Ge", -2.35, 3.42, -0.67], ["Ge", 0.56, -2.32, -3.5], ["Ge", -2.33, 0.57, -3.5]], "-1": [["Ge", 1.72, -1.77, 0.3], ["Ge", -1.77, 1.72, 0.3], ["Ge", 1.0, 0.99, -2.78], ["Ge", -1.05, -1.04, -2.77], ["Ge", 2.95, -0.03, 1.51], ["Ge", -0.03, 2.95, 1.51], ["Ge", -0.02, -2.99, 1.51], ["Ge", -3.0, -0.02, 1.51], ["Ge", 1.38, 1.38, 2.81], ["Ge", -1.43, -1.44, 2.81], ["Ge", 2.64, 2.64, -1.57], ["Ge", -2.69, -2.69, -1.57], ["Ge", -0.03, -0.03, 4.25], ["Ge", -2.93, 2.88, -1.48], ["Ge", 2.88, -2.93, -1.48], ["Ge", 1.39, 4.18, -0.08]], "-2, not settled": [["Ge", -1.79, 1.74, 0.26], ["Ge", 1.74, -1.79, 0.27], ["Ge", 0.99, 0.99, -2.74], ["Ge", -1.04, -1.03, -2.72], ["Ge", 2.95, -0.04, 1.48], ["Ge", -0.04, 2.95, 1.48], ["Ge", -0.02, -2.99, 1.47], ["Ge", -3.0, -0.01, 1.47], ["Ge", 1.38, 1.38, 2.75], ["Ge", -1.44, -1.43, 2.75], ["Ge", 2.64, 2.64, -1.61], ["Ge", -2.7, -2.69, -1.61], ["Ge", -0.03, -0.02, 4.21], ["Ge", 2.87, -2.91, -1.52], ["Ge", -2.92, 2.88, -1.52], ["Ge", 4.18, 1.39, -0.1]]}}}, "notes": {"on all the methods": ["Charges from +3 to −3 were calculated, in a supercell of 54 atoms whose images lie 12.0 Å apart. There, at one mean-value k-point, away from Γ, VASP relaxed 92 defect structures with PBEsol, and then, with r²SCAN, the best at each charge that the defect held. A relaxation stops, often at its first step in the second functional, once it is predicted to gain under 4 meV more in the first or 8 meV in the second (16 after its first step), and that gain is counted. One that runs out of steps may have up to 50 meV left. The size correction (after Kumagai and Oba) uses a static permittivity of 17.6. Across a direct gap of only 0.35 eV that permittivity may be too large, and so the correction too small. Of the structures in PBEsol, 56 began from random distortions, at charges of +2, +1, 0, −1, −2 and −3, and two of these came to no usable end. Where PBEsol left other forms near the best there, the lowest few were relaxed in r²SCAN too. Next, seven in PBEsol began from the best structure of a nearby charge. Of the forms from PBEsol, the best with the guest on its site was also relaxed in r²SCAN, however high it lay, at 0 and −1. That stage found no clearly lower state that is counted. Since the first supercell's size can decide between close structures, four more of them, at charges of +1, 0 and −1, were relaxed in r²SCAN in a larger one too. No clearly lower state came of that.", "At a charge of −1, −2 and −3 the larger supercell changed the energy by far more than is usual, so the two cells may have relaxed to different structures, and the energies and levels there are less sure.", "Only the nearest neighbours are listed, so longer bonds may be left out.", "Every value leaves out spin–orbit coupling, which in r²SCAN narrows the host's gap by 0.09 eV (26%).", "The host was relaxed with its symmetry kept. On a coarser k-mesh that both codes took, VASP's gap with the supercell's PAW files differs from our DFT code's in HSE06 by −0.033 eV (−4.3%), and in DD-RSH-CAM by −0.028 eV (−4.0%).", "DD-RSH-CAM's share of exact exchange comes from the electronic permittivity in r²SCAN, and wasn't made self-consistent. Fitted to the screening in the random-phase approximation on r²SCAN's bands, its inverse range is 1.20 Å⁻¹.", "On r²SCAN's lattice Ge's conduction-band bottom lies at Γ in r²SCAN, and in HSE06 the valleys at Γ and L are level to within 0.01 eV. A shallow donor's estimate takes the mass at Γ, which is much lighter, so it is too shallow.", "The search can still miss a lower structure. In 91 settled defects of a random sample, twelve further random starting structures at each charge that they held lowered the least energy at some Fermi level by over 0.1 eV in 11, in r²SCAN's first supercell. The median of those falls was 0.4 eV (17% of the gap), and the largest 1.9 eV. Counting unstable charges too, 27 of 424 states fell by over 0.1 eV. This record's values include no such further random structures.", "To scale any error here, 0.1 eV is 13% of this crystal's gap in HSE06. The tests and other runs of ours that the methods' notes cite mostly used earlier builds of the programs."], "on r²SCAN": ["Aligned by the mean electrostatic potential, HSE06's valence-band top lies 0.14 eV below r²SCAN's, and its conduction-band bottom 0.23 eV above r²SCAN's, whose gap is 0.39 eV with the supercell's settings. Unless it is said below, a deep level stays put while those edges move, so its depth changes by that edge's shift.", "With r²SCAN, VASP also relaxed the states that are stable or nearly so in a larger supercell, of 128 atoms whose images lie 16.1 Å apart, and corrected them likewise. That changed their energies by +0.16 eV at +2, +0.22 eV at +1, +0.23 eV at 0, +0.79 eV at −1, +0.80 eV at −2 and +0.82 eV at −3. In that cell they and the perfect crystal were last relaxed with four k-points in place of one, which by itself changed their energies by up to 0.46 eV. The results include those changes, while the structures and the relaxation that follows a capture are the first cell's. Any other charge takes the change of the nearest one that was repeated. Counting from the valence-band top, the first cell alone gave (+1/−1) at 0.26 eV; (−1/−2) at 0.74 eV. Not all of that is settled. A still larger cell might move (0/−1) and the formation energy by up to as much again, either way.", "At a charge of +2, with one unpaired electron and 66% of the atoms' spin on two Ge and one Br, it has 4 Ge at 2.67 to 2.89 Å, where Ge had 4 Ge at 2.46 Å. At a charge of +1, it has 4 Ge at 2.69 to 2.75 Å, where Ge had 4 Ge at 2.46 Å. At a charge of 0, with one unpaired electron and 73% of the atoms' spin on four Ge and one Br, it has 4 Ge at 2.62 to 3.13 Å, where Ge had 4 Ge at 2.46 Å, and lies 1.0 Å off the site. At a charge of −1, it has 2 Ge at 2.49 Å, where Ge had 4 Ge at 2.46 Å (of which 2 Ge are now 3.11 to 3.14 Å away), and lies 1.4 Å off the site. At a charge of −2, with one unpaired electron and 60% of the atoms' spin on two Ge, it has 2 Ge at 2.51 Å, where Ge had 4 Ge at 2.46 Å (of which 2 Ge are now 3.09 Å away), and lies 1.5 Å off the site.", "At a charge of −3 it or the atoms near it can rearrange, but the best such structure that was found misses being stable by 0.30 eV where it comes nearest: it has 3 Ge at 2.54 to 3.09 Å, where Ge had 4 Ge at 2.46 Å (of which 1 Ge is now 3.10 Å away), and lies 1.5 Å off the site, and one Ge atom has moved 1.1 Å away from the defect's site.", "At a charge of 0 the defect can capture a hole from the valence-band top, which frees 0.41 eV. The atoms then move, by 9.9 amu^½ Å in mass-weighted distance, and give 0.21 eV to phonons, so the emission peaks at 0.20 eV. By the forces that set off that motion, the phonons' mean energy is 14 meV. That makes the band 0.13 eV wide at half its height in the cold, and 0.25 eV at 300 K. The two states' parabolas cross 0.04 eV up, which is the classical barrier to capture without light. Any error in HSE06's gap passes into these energies. Stiff modes rule the phonons' mean energy, and far softer ones the atoms' motion, so that Huang–Rhys factor can't be trusted. By these energies so much of what the capture frees goes to phonons that it would hardly give light, so its peak and width are only for information. In our tests of an earlier version of this method in GaN, emission peaks were 0.15 to 0.9 eV too low, or 4 to 26% of its gap.", "That near the valence-band top, and at so high a charge, (+2/+1) may not lie in the gap at all, given the error of the correction for the cell's size.", "At a charge of −2 the last electron lies on the host, is repelled by the defect, and is bound by less than the conduction-band bottom moves from r²SCAN to HSE06, so that charge isn't counted. Whether a charge more negative than −1 is stable isn't known, since that turns on an energy that this method can't give.", "These numbers aren't settled, and are only for information. With the Fermi level at the valence-band top, the formation energy came out at 5.32 eV at a charge of −2 and 6.38 eV at −3. Counted from the valence-band top, the runs put the level (−1/−2) at 0.74 eV.", "Br₂ is taken as no richer than at 1000 K and 1 bar, and all else is at 0 K.", "At a charge of +3, where it isn't stable, the last carriers may be the band's own, which only so small a cell holds near the defect. The level (+2/+1) lies inside r²SCAN's own valence band, and would leave the gap if it moved with that edge to HSE06's. The level (0/−1) lies inside r²SCAN's own conduction band, and would leave the gap if it moved with that edge to HSE06's.", "The chemical potentials rest on energies at 0 K in r²SCAN, by our DFT code, of the elements, the host and any competing phases, each relaxed within its symmetry and searched for lower magnetic states in small cells. Those phases were picked from lists of known and predicted crystals by earlier calculations and learned potentials' estimates, so one may have been missed. Unmeasured cells that seem to be only the host with a little of the guest weren't counted."], "on HSE06": ["Our DFT code then relaxed the perfect cell and seven of the defect's structures in HSE06, on the same lattice. The perfect cell's atoms hardly moved. The valence-band top is the perfect cell's highest level, moved by HSE06's step from its k-point to the true top, and the gap of 0.8 eV is HSE06's by our DFT code.", "At each structure's end our DFT code searched for a lower electronic state, with the net spin free. The atoms were held in that search, so it can miss a state that is lower only once they have moved. For the states that count it found none more than 0.03 eV lower.", "With r²SCAN, VASP also relaxed the states that are stable or nearly so in a larger supercell, of 128 atoms whose images lie 16.1 Å apart, and corrected them likewise. That changed their energies by +0.16 eV at +2, +0.22 eV at +1, +0.23 eV at 0, +0.79 eV at −1, +0.80 eV at −2 and +0.82 eV at −3. In that cell they and the perfect crystal were last relaxed with four k-points in place of one, which by itself changed their energies by up to 0.46 eV. HSE06 wasn't run in that cell, and its energies at those charges are given the same changes. A still larger cell might move a level by up to as much again, either way. Any other charge takes the change of the nearest one that was repeated.", "As the Fermi level rises through the gap, the defect's charge goes from +2 to +1, then 0, then −1. (+2/+1) lies 0.09 eV above the valence-band top and 0.67 eV below the conduction-band bottom. (+1/0) lies 0.45 eV above the valence-band top and 0.31 eV below the conduction-band bottom. (0/−1) lies 0.66 eV above the valence-band top and 0.10 eV below the conduction-band bottom.", "Counting from the valence-band top, the study from r²SCAN's energies, in the same gap, has (+2/+1) at 0.03 eV; (+1/0) at 0.41 eV; (0/−1) at 0.69 eV; (−1/−2) at 0.74 eV. Not all of that study's levels are settled.", "At a charge of +2, with one unpaired electron and 54% of the atoms' spin on two Ge and one Br, it has 4 Ge at 2.66 to 2.88 Å, where Ge had 4 Ge at 2.46 Å. At a charge of +1, it has 4 Ge at 2.69 to 2.75 Å, where Ge had 4 Ge at 2.46 Å. At a charge of 0, with one unpaired electron and 64% of the atoms' spin on four Ge and one Br, it has 4 Ge at 2.61 to 3.08 Å, where Ge had 4 Ge at 2.46 Å, and lies 0.9 Å off the site. At a charge of −1, it has 2 Ge at 2.48 Å, where Ge had 4 Ge at 2.46 Å (of which 2 Ge are now 3.09 to 3.11 Å away), and lies 1.4 Å off the site.", "At a charge of −3 it can rearrange, but the best such structure that was found misses being stable by 0.33 eV where it comes nearest: it has 4 Ge at 2.53 to 3.08 Å, where Ge had 4 Ge at 2.46 Å, and lies 1.5 Å off the site, and one Ge atom has moved 1.1 Å away from the defect's site.", "The defect's own relaxation in HSE06 gained 0.00 eV at +3, 0.00 eV at +2, 0.00 eV at +1, 0.01 eV at 0, 0.01 eV at −1, 0.02 eV at −2 and 0.01 eV at −3.", "At a charge of 0 the defect can capture a hole from the valence-band top, which frees 0.45 eV. The atoms then move, by 10.0 amu^½ Å in mass-weighted distance, and give 0.25 eV to phonons, so the emission peaks at 0.20 eV. By the forces that set off that motion, the phonons' mean energy is 16 meV. That makes the band 0.15 eV wide at half its height in the cold, and 0.27 eV at 300 K. The two states' parabolas cross 0.04 eV up, which is the classical barrier to capture without light. Any error in HSE06's gap passes into these energies. Stiff modes rule the phonons' mean energy, and far softer ones the atoms' motion, so that Huang–Rhys factor can't be trusted. By these energies so much of what the capture frees goes to phonons that it would hardly give light, so its peak and width are only for information. This hybrid's light, as it's calculated here, wasn't checked against measurement.", "That near the valence-band top, and at so high a charge, (+2/+1) may not lie in the gap at all, given the error of the correction for the cell's size.", "The charge 0 is stable by only 0.11 eV, which is within this method's error, so it may not be stable at all. The level (0/−1) lies so near the conduction-band bottom that the charge −1 may not be stable."], "on DD-RSH-CAM": ["Our DFT code then relaxed the perfect cell and seven of the defect's structures in DD-RSH-CAM, on the same lattice. The perfect cell's atoms hardly moved. The valence-band top is the perfect cell's highest level, moved by DD-RSH-CAM's step from its k-point to the true top, and the gap of 0.7 eV is DD-RSH-CAM's by our DFT code. DD-RSH-CAM's share of exact exchange falls from 100% at short range to 6% at long range, which is the inverse of the crystal's electronic permittivity, and is half way between at 0.4 Å.", "A charge of −2 isn't counted, since in r²SCAN the last carrier at −2 lies on the host, and is repelled by the defect.", "At each structure's end our DFT code searched for a lower electronic state, with the net spin free. The atoms were held in that search, so it can miss a state that is lower only once they have moved. For the states that count it found none more than 0.03 eV lower.", "With r²SCAN, VASP also relaxed the states that are stable or nearly so in a larger supercell, of 128 atoms whose images lie 16.1 Å apart, and corrected them likewise. That changed their energies by +0.16 eV at +2, +0.22 eV at +1, +0.23 eV at 0, +0.79 eV at −1, +0.80 eV at −2 and +0.82 eV at −3. In that cell they and the perfect crystal were last relaxed with four k-points in place of one, which by itself changed their energies by up to 0.46 eV. DD-RSH-CAM wasn't run in that cell, and its energies at those charges are given the same changes. A still larger cell might move a level by up to as much again, either way. Any other charge takes the change of the nearest one that was repeated.", "As the Fermi level rises through the gap, the defect's charge seems to go from +1 to 0, then −1, then −2. (+1/0) lies 0.38 eV above the valence-band top and 0.34 eV below the conduction-band bottom. (0/−1) lies 0.51 eV above the valence-band top and 0.20 eV below the conduction-band bottom. (−1/−2) isn't settled, and came out 0.71 eV above the valence-band top and 0.00 eV below the conduction-band bottom.", "Counting from the valence-band top, the study from r²SCAN's energies, in HSE06's gap of 0.8 eV, has (+2/+1) at 0.03 eV; (+1/0) at 0.41 eV; (0/−1) at 0.69 eV; (−1/−2) at 0.74 eV. That puts (+2/+1) 0.73 eV, (+1/0) 0.35 eV, (0/−1) 0.07 eV and (−1/−2) 0.02 eV below HSE06's conduction-band bottom. Not all of that study's levels are settled.", "At a charge of +1, it has 4 Ge at 2.69 to 2.75 Å, where Ge had 4 Ge at 2.46 Å. At a charge of 0, with one unpaired electron and 62% of the atoms' spin on four Ge and one Br, it has 4 Ge at 2.61 to 3.05 Å, where Ge had 4 Ge at 2.46 Å, and lies 0.9 Å off the site. At a charge of −1, it has 2 Ge at 2.48 Å, where Ge had 4 Ge at 2.46 Å (of which 2 Ge are now 3.10 Å away), and lies 1.4 Å off the site. At a charge of −2, with one unpaired electron and 43% of the atoms' spin on two Ge, it has 2 Ge at 2.50 Å, where Ge had 4 Ge at 2.46 Å (of which 2 Ge are now 3.06 Å away), and lies 1.5 Å off the site.", "At a charge of −3 it can rearrange, but the best such structure that was found misses being stable by 0.20 eV where it comes nearest: it has 4 Ge at 2.53 to 3.07 Å, where Ge had 4 Ge at 2.46 Å, and lies 1.6 Å off the site, and one Ge atom has moved 1.1 Å away from the defect's site.", "The defect's own relaxation in DD-RSH-CAM gained 0.01 eV at +3, 0.01 eV at +2, 0.00 eV at +1, 0.01 eV at 0, 0.02 eV at −1, 0.03 eV at −2 and 0.02 eV at −3.", "At a charge of 0 the defect can capture a hole from the valence-band top, which frees 0.38 eV. The atoms then move, by 10.1 amu^½ Å in mass-weighted distance, and give 0.25 eV to phonons, so the emission peaks at 0.12 eV. Of that relaxation, 0.02 eV is the correction for the cell's size. The motion and its forces are only those within the cell. By the forces that set off that motion, the phonons' mean energy is 16 meV. That makes the band 0.15 eV wide at half its height in the cold, and 0.27 eV at 300 K. The two states' parabolas cross 0.02 eV up, which is the classical barrier to capture without light. Any error in DD-RSH-CAM's gap passes into these energies. Stiff modes rule the phonons' mean energy, and far softer ones the atoms' motion, so that Huang–Rhys factor can't be trusted. By these energies so much of what the capture frees goes to phonons that it would hardly give light, so its peak and width are only for information. This hybrid's light, as it's calculated here, wasn't checked against measurement.", "That near the conduction-band bottom, and at so high a charge, (−1/−2) may not lie in the gap at all, given the error of the correction for the cell's size.", "The charge 0 is stable by only 0.07 eV, which is within this method's error, so it may not be stable at all."]}, "run_times": ["HSE06 single point, with a search for lower states, in our DFT code (54 atoms): 136 s on 8 vCPUs (AMD EPYC).", "HSE06 relaxation, with a search for lower states, in our DFT code, 2 runs (54 atoms): 59 to 179 s each on 8 vCPUs (AMD EPYC).", "HSE06 band edges of the host in our DFT code (2 atoms): 6 s on 16 vCPUs (AMD EPYC).", "HSE06 relaxation, with a search for lower states, in our DFT code, 5 runs (54 atoms): 11 to 20 s each on one H200.", "HSE06 relaxation, with a search for lower states, in our DFT code, 2 runs (54 atoms): 17 to 23 s each on one H100.", "DD-RSH-CAM single point, with a search for lower states, in our DFT code (54 atoms): 165 s on 8 vCPUs (AMD EPYC).", "DD-RSH-CAM relaxation, with a search for lower states, in our DFT code, 2 runs (54 atoms): 87 to 477 s each on 8 vCPUs (AMD EPYC, Intel Xeon).", "DD-RSH-CAM band edges of the host in our DFT code (2 atoms): 5 s on 16 vCPUs (AMD EPYC).", "DD-RSH-CAM relaxation, with a search for lower states, in our DFT code, 3 runs (54 atoms): 17 to 32 s each on one H100.", "DD-RSH-CAM relaxation, with a search for lower states, in our DFT code, 4 runs (54 atoms): 26 to 39 s each on one H200.", "HSE06 single point, with a search for lower states, in our DFT code (54 atoms): 13 s on one H200.", "DD-RSH-CAM single point, with a search for lower states, in our DFT code (54 atoms): 10 s on one H200.", "HSE06 single point of a reference in our DFT code, 2 runs (2 to 4 atoms): 9 to 16 s each on 8 vCPUs (AMD EPYC).", "r²SCAN single point, with a search for lower states, in our DFT code, 6 runs (54 atoms): 27 to 158 s each on 8 vCPUs (AMD EPYC, Intel Xeon).", "r²SCAN single point of a reference in our DFT code, 2 runs (2 to 4 atoms): 4 s each on 8 vCPUs (AMD EPYC, Intel Xeon).", "G₀W₀ of the host in our DFT code (2 atoms): 5 s on 16 vCPUs (AMD EPYC).", "G₀W₀ of a doped supercell in our DFT code, 2 runs (54 atoms): 77 to 133 s each on 16 vCPUs (AMD EPYC)."]}